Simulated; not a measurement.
{"formula": "BaNbS3", "space_group": "P6_3/mmc", "property": "orbital make-up of the electronic states", "method": {"name": "r²SCAN, with Löwdin's projections of the states", "program": "our DFT code", "known_error": "In our tests on 61 crystals, our DFT code and VASP agreed within 0.05 eV on a centre and 1 point on a share nine times in ten, but another choice of orbitals often changes a share by 10 to 60% of itself, and typically moves a centre by 0.1 eV, or by 0.3 for an early metal's d and 0.7 for a metal's p."}, "notes": ["Our DFT code projects the states on free atoms' orbitals, made orthogonal by Löwdin's method, and our own script averages over energy, so counts and shares are approximate.", "A shell's centre is the mean energy of the middle 80% of its filled states, over all its element's atoms, and its marks are the means around their 10% and 90% points. Its count includes its share of the bonds, so a formally empty shell has one too.", "Energies are from the Fermi level, and states are counted down to −17 eV. A shell may have gaps between its marks, so its centre is a mean and needn't be a level. Weight in a distant band can pull a mark far out, and the centre too.", "Densities of states are of both spins, and are converged to about 5%, except beside narrow peaks and in dips. Those at the Fermi level are averaged over about 0.1 eV, so beside a steep edge they take in its tail.", "The rest of the states lies in shells that aren't named, such as most elements' outer s, or in no orbital, as between the atoms. Most metals' empty p shells aren't projected on, so their neighbours' counts and shares take in part of that weight.", "The empty d shell of Ba is projected on for the shares, and not for the counts.", "The d shell of Ba is wide enough to take in part of the neighbours' states, so its weight at the Fermi level can be too high.", "These states are calculated without spin–orbit coupling, which would split Ba 5p."], "structure": {"cell": {"a": 6.924, "c": 5.714}, "sites": [["Ba", "2c", "1/3", "2/3", 0.25], ["Nb", "2a", 0, 0, 0], ["S", "6h", 0.8297, 0.6594, 0.25]], "relaxed_in": "r²SCAN", "starting_structure": "a calculated one from the Materials Project"}, "values": {"filled_shells": {"Ba 5p": {"electrons_per_atom": 6.0, "centre_eV": -14.08, "lower_mark_eV": -14.6, "upper_mark_eV": -13.2}, "Nb 4d": {"electrons_per_atom": 3.9, "centre_eV": null, "lower_mark_eV": null, "upper_mark_eV": -1.6}, "S 3p": {"electrons_per_atom": 4.8, "centre_eV": -3.73, "lower_mark_eV": -5.5, "upper_mark_eV": -1.9}}, "states_at_the_fermi_level_per_eV_per_atom": 0.27, "mean_states_per_eV_per_atom_in_ranges_from_the_fermi_level": {"−1.5 to 0 eV": 0.12, "−0.3 to 0 eV": 0.13, "0 to 0.3 eV": 0.58, "0 to 1.5 eV": 0.58}, "shares_at_the_fermi_level_percent": {"Nb 4d": 59, "S 3p": 26, "Ba 5d": 9, "the rest": 6}, "states_at_the_fermi_level_per_eV_per_atom_of_its_element": {"Ba 5d": 0.12, "Nb 4d": 0.79, "S 3p": 0.12}}, "ground_state": {"method": "r²SCAN", "program": "our DFT code", "energy_above_hull_meV_per_atom": 18, "magnetic_order": "none"}, "notes_on_the_results": {"notes": ["Part of Nb 4d lies far down, among the s bands, which pull its lower mark down to −10.4 eV, and can pull its centre too, which comes out at −4.56 eV, so neither is given as a value.", "Within 1.5 eV of the Fermi level the density of states, per eV and atom and averaged over about 0.1 eV, is highest (1.49) at +0.75 eV. It stays above half of that from +0.23 to +0.88 eV. Within 1.5 eV of the Fermi level it is lowest (0.061) at +1.25 eV."]}, "run_times": {"this_property": ["Our DFT code, r²SCAN single point with density of states, 2 runs (10 atoms, 6×6×6 k-mesh, 1,452-point k-mesh for the density of states): 11 to 15 s each on 16 vCPUs (AMD EPYC).", "Of these, the runs added for the analysis of the shells (methods run: r²SCAN) used 4.0 vCPU-minutes.", "Of these, the runs added for the analysis of the Fermi level (methods run: r²SCAN) used 2.9 vCPU-minutes.", "A calculation may also rest on runs that weren't added for it."]}}